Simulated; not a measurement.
{"material": "Sb(0001) on LiF(001) (rock salt structure)", "family": "metal films on oxides and halides", "design": {"metal": "Sb(0001)", "substrate": "LiF(001)"}, "interface": "Sb(0001) on LiF(001) (rock salt structure)", "metal_structure": "α-arsenic", "model": "A clean film on a clean face, at 0 K. It is strained to a common cell with at least six of its atoms to a layer, and never to a smaller one or a multiple of that, even where the two lattices match, so it usually meets the face at many different sites. The work of adhesion is the work to part them, or twice the metal's surface energy if that is less. The contact angle follows from it by the Young–Dupré equation.", "method": "r²SCAN+rVV10 with PAW, in the DFT code. The learned potential PET-MAD searched for the face's reconstruction and the film's placing, and DFT relaxed the lowest that it found, with the ceramic's lower half held and the film's outer layers rigid. There is no dipole correction. Each material's crystal, the ceramic's surface energy and the metal's were calculated once beforehand, and aren't among this design's timed runs. The crystals are from the DFT code, and a surface energy whose method isn't given above is from the DFT code.", "check_against_measurements": {"summary": "The work of adhesion was compared with published wetting, mostly read at second hand (Harding 1970, Ogino 1973, Li 1992, Gladkikh 2015, and others). Nearly all is of liquid drops, whose works were divided by 0.78, the median ratio of the liquids' measured tensions to the calculated surface energies. On 46 pairs, changes were 0.73 J/m² off, against 0.84 for predicting none, but changes of substrate alone were no better than predicting none, and Fe, Co and Ni on silica came out about 1 J/m² too low. So the least change is supported only for a change of metal. A single contact angle, fitted to all pairs, does better, at 0.60. Pairs that reacted in the laboratory were left out, though some are allowed here, such as Ti on MgO. The angle was not scored, and the height and the barrier are unchecked. Three pairs that were found later, on Y₂O₃ and BaTiO₃, were missed by 0.4 to 0.6 J/m², and leave those figures nearly as they are. Only 16 of the listed crystals were compared, so the rest are unchecked, as are films of Sb, Bi and compounds.", "properties": {"work of adhesion": {"bar": "missed, with an error in a change of 0.73 J/m² where at most 0.45 was allowed, and 73% of signs right where 80% were needed", "least_change_taken_as_resolved": "0.8 J/m²"}}, "failed": {"a work of adhesion's change between two substrates": "an error in a change of 0.68 J/m², against a bar of 0.45 and 0.60 for predicting no change"}}, "work_of_adhesion_J_per_m2": 0.2, "work_to_part_J_per_m2": 0.2, "work_to_part_before_sides_relax_J_per_m2": 0.21, "work_to_part_by_PET_MAD_J_per_m2": 0.13, "given_back_as_sides_relax_J_per_m2": {"film": 0.0, "ceramic": 0.0}, "contact_angle_degrees": 109, "metal_surface_energy_J_per_m2": 0.3, "ceramic_surface_energy_mean_of_both_faces_J_per_m2": 0.54, "first_layer_above_highest_ceramic_atom_angstrom": 3.29, "first_layer_to_nearest_ceramic_atom": {"Sb–F": {"least_angstrom": 3.4, "mean_angstrom": 3.51, "film_atoms": 6, "film_atoms_near_the_least": 6, "near_means_within_angstrom": 0.35}, "Sb–Li": {"least_angstrom": 3.37, "mean_angstrom": 3.56, "film_atoms": 6, "film_atoms_near_the_least": 5, "near_means_within_angstrom": 0.35}}, "in_the_top_angstrom_of_a_cell_of_the_bare_face": "1 F and 1 Li", "area_angstrom2": 94.7, "film_principal_strains": [0.0209, -0.0467], "angle_as_laid_between_film_shortest_in_plane_bond_and_face_shortest_repeat_degrees": 0.0, "k_mesh": [3, 2, 1], "electron_barrier_with_HSE06_edges_eV": 6.56, "ceramic_HSE06_gap_on_its_mesh_eV": 11.78, "barrier_range_over_the_middle_atoms_eV": 0.03, "barrier_definition": "The bulk's HSE06 conduction edge, lined up on the electrostatic potential at the slab's middle atoms, less the slab's r²SCAN+rVV10 Fermi level. The range is the span of those atoms' line-ups. That span is between single sites of a thin, relaxed slab, and isn't the mean's error. In 173 test designs the innermost atoms alone moved the mean by at most about 0.25 eV.", "crystals": ["Sb is indexed in R-3m, with a = 4.328 Å, c = 11.344 Å, as DFT relaxed it. It started from the Crystallography Open Database's entry 9009655, which PET-MAD relaxed first."], "structure_relaxed_by_PET_MAD": {"cell_angstrom": [[-8.428, 0.0, 0.0], [-2.81, -11.238, 0.0], [0.0, 0.0, 31.913]], "elements": ["F", "F", "F", "F", "F", "F", "F", "F", "F", "F", "F", "F", "Li", "Li", "Li", "Li", "Li", "Li", "Li", "Li", "Li", "Li", "Li", "Li", "F", "F", "F", "F", "F", "F", "F", "F", "F", "F", "F", "F", "Li", "Li", "Li", "Li", "Li", "Li", "Li", "Li", "Li", "Li", "Li", "Li", "F", "F", "F", "F", "F", "F", "F", "F", "F", "F", "F", "F", "Li", "Li", "Li", "Li", "Li", "Li", "Li", "Li", "Li", "Li", "Li", "Li", "F", "F", "F", "F", "F", "F", "F", "F", "F", "F", "F", "F", "Li", "Li", "Li", "Li", "Li", "Li", "Li", "Li", "Li", "Li", "Li", "Li", "F", "F", "F", "F", "F", "F", "F", "F", "F", "F", "F", "F", "Li", "Li", "Li", "Li", "Li", "Li", "Li", "Li", "Li", "Li", "Li", "Li", "Sb", "Sb", "Sb", "Sb", "Sb", "Sb", "Sb", "Sb", "Sb", "Sb", "Sb", "Sb", "Sb", "Sb", "Sb", "Sb", "Sb", "Sb", "Sb", "Sb", "Sb", "Sb", "Sb", "Sb", "Sb", "Sb", "Sb", "Sb", "Sb", "Sb", "Sb", "Sb", "Sb", "Sb", "Sb", "Sb"], "positions_angstrom": [[-7.024, -7.022, 5.5], [-7.024, -4.212, 5.5], [-7.024, -1.403, 5.5], [-4.215, -7.022, 5.5], [-4.215, -4.212, 5.5], [-4.215, -1.403, 5.5], [-7.024, -9.831, 5.5], [-9.834, -7.022, 5.5], [-1.405, -4.212, 5.5], [-1.405, -1.403, 5.5], [-4.215, -9.831, 5.5], [-9.834, -9.831, 5.5], [-8.428, -8.426, 5.559], [-8.428, -5.616, 5.559], [-8.428, -2.807, 5.559], [-5.619, -8.426, 5.559], [-5.619, -5.616, 5.559], [-5.619, -2.807, 5.559], [-8.428, -11.235, 5.559], [-2.809, -8.426, 5.559], [-2.809, -5.616, 5.559], [-2.809, -2.807, 5.559], [-5.619, -11.235, 5.559], [-2.809, -11.235, 5.559], [-8.428, -8.426, 7.512], [-8.428, -5.617, 7.512], [-8.428, -2.808, 7.512], [-5.619, -8.426, 7.512], [-5.619, -5.617, 7.512], [-5.619, -2.808, 7.512], [-8.428, -11.236, 7.512], [-2.809, -8.426, 7.512], [-2.809, -5.617, 7.512], [-2.809, -2.808, 7.512], [-5.619, -11.236, 7.512], [-2.809, -11.236, 7.512], [-7.023, -7.022, 7.5], [-7.023, -4.212, 7.5], [-7.023, -1.403, 7.5], [-4.214, -7.022, 7.5], [-4.214, -4.212, 7.5], [-4.214, -1.403, 7.5], [-7.023, -9.831, 7.5], [-9.833, -7.022, 7.5], [-1.404, -4.212, 7.5], [-1.404, -1.403, 7.5], [-4.214, -9.831, 7.5], [-9.833, -9.831, 7.5], [-7.024, -7.024, 9.497], [-7.024, -4.214, 9.497], [-7.024, -1.405, 9.497], [-4.214, -7.024, 9.497], [-4.214, -4.214, 9.497], [-4.214, -1.405, 9.497], [-7.024, -9.833, 9.497], [-9.833, -7.024, 9.497], [-1.405, -4.214, 9.497], [-1.405, -1.405, 9.497], [-4.214, -9.833, 9.497], [-9.833, -9.833, 9.497], [-8.428, -8.428, 9.497], [-8.428, -5.619, 9.497], [-8.428, -2.81, 9.497], [-5.619, -8.428, 9.497], [-5.619, -5.619, 9.497], [-5.619, -2.81, 9.497], [-5.619, 0.0, 9.497], [-2.81, -8.428, 9.497], [-2.81, -5.619, 9.497], [-2.81, -2.81, 9.497], [-2.81, 0.0, 9.497], [0.0, 0.0, 9.497], [-8.428, -8.43, 11.516], [-8.427, -5.62, 11.51], [-8.425, -2.808, 11.508], [-5.616, -8.431, 11.516], [-5.616, -5.62, 11.509], [-5.617, -2.806, 11.508], [-5.616, 0.003, 11.516], [-2.808, -8.427, 11.523], [-2.806, -5.622, 11.512], [-2.808, -2.806, 11.507], [-2.809, 0.002, 11.521], [-0.0, 0.004, 11.512], [-7.025, -7.024, 11.494], [-7.025, -4.213, 11.488], [-7.024, -1.404, 11.489], [-4.214, -7.023, 11.491], [-4.216, -4.215, 11.49], [-4.216, -1.403, 11.488], [-7.025, -9.833, 11.496], [-9.835, -7.023, 11.49], [-1.403, -4.214, 11.49], [-1.407, -1.405, 11.489], [-4.217, -9.832, 11.497], [-9.836, -9.832, 11.496], [-7.021, -7.019, 13.529], [-7.018, -4.212, 13.551], [-7.025, -1.404, 13.533], [-4.217, -7.017, 13.563], [-4.208, -4.21, 13.528], [-4.216, -1.406, 13.559], [-7.025, -9.833, 13.566], [-9.827, -7.017, 13.564], [-1.403, -4.21, 13.535], [-1.402, -1.408, 13.546], [-4.214, -9.832, 13.564], [-9.835, -9.83, 13.558], [-8.435, -8.429, 13.46], [-8.424, -5.619, 13.453], [-8.424, -2.804, 13.452], [-5.616, -8.429, 13.458], [-5.62, -5.62, 13.451], [-5.616, -2.807, 13.448], [-5.618, -0.001, 13.461], [-2.809, -8.427, 13.479], [-2.807, -5.618, 13.454], [-2.808, -2.808, 13.444], [-2.81, -0.003, 13.474], [-0.004, -0.002, 13.448], [-9.432, -11.714, 17.067], [-11.78, -15.472, 17.07], [-14.126, -19.232, 17.051], [-13.664, -11.721, 17.063], [-16.021, -15.47, 17.082], [-9.917, -19.21, 17.085], [-11.586, -12.988, 18.587], [-13.929, -16.749, 18.585], [-16.267, -20.487, 18.596], [-15.801, -12.991, 18.604], [-9.72, -16.735, 18.623], [-12.06, -20.486, 18.606], [-7.089, -10.563, 21.121], [-9.43, -14.309, 21.121], [-11.772, -18.055, 21.121], [-11.303, -10.563, 21.121], [-13.644, -14.309, 21.121], [-15.986, -18.055, 21.121], [-9.274, -11.812, 22.631], [-11.616, -15.558, 22.631], [-13.957, -19.304, 22.631], [-13.488, -11.812, 22.631], [-15.83, -15.558, 22.631], [-9.742, -19.304, 22.631], [-11.459, -13.061, 24.902], [-13.801, -16.807, 24.902], [-16.142, -20.553, 24.902], [-15.674, -13.061, 24.902], [-9.586, -16.807, 24.902], [-11.928, -20.553, 24.902], [-7.089, -10.563, 26.413], [-9.43, -14.309, 26.413], [-11.772, -18.055, 26.413], [-11.303, -10.563, 26.413], [-13.644, -14.309, 26.413], [-15.986, -18.055, 26.413]]}, "structure_relaxed_by_DFT": {"cell_angstrom": [[-8.428, 0.0, 0.0], [-2.81, -11.238, 0.0], [0.0, 0.0, 31.913]], "elements": ["F", "F", "F", "F", "F", "F", "F", "F", "F", "F", "F", "F", "Li", "Li", "Li", "Li", "Li", "Li", "Li", "Li", "Li", "Li", "Li", "Li", "F", "F", "F", "F", "F", "F", "F", "F", "F", "F", "F", "F", "Li", "Li", "Li", "Li", "Li", "Li", "Li", "Li", "Li", "Li", "Li", "Li", "F", "F", "F", "F", "F", "F", "F", "F", "F", "F", "F", "F", "Li", "Li", "Li", "Li", "Li", "Li", "Li", "Li", "Li", "Li", "Li", "Li", "F", "F", "F", "F", "F", "F", "F", "F", "F", "F", "F", "F", "Li", "Li", "Li", "Li", "Li", "Li", "Li", "Li", "Li", "Li", "Li", "Li", "F", "F", "F", "F", "F", "F", "F", "F", "F", "F", "F", "F", "Li", "Li", "Li", "Li", "Li", "Li", "Li", "Li", "Li", "Li", "Li", "Li", "Sb", "Sb", "Sb", "Sb", "Sb", "Sb", "Sb", "Sb", "Sb", "Sb", "Sb", "Sb", "Sb", "Sb", "Sb", "Sb", "Sb", "Sb", "Sb", "Sb", "Sb", "Sb", "Sb", "Sb", "Sb", "Sb", "Sb", "Sb", "Sb", "Sb", "Sb", "Sb", "Sb", "Sb", "Sb", "Sb"], "positions_angstrom": [[-7.024, -7.022, 5.5], [-7.024, -4.212, 5.5], [-7.024, -1.403, 5.5], [-4.215, -7.022, 5.5], [-4.215, -4.212, 5.5], [-4.215, -1.403, 5.5], [-7.024, -9.831, 5.5], [-9.834, -7.022, 5.5], [-1.405, -4.212, 5.5], [-1.405, -1.403, 5.5], [-4.215, -9.831, 5.5], [-9.834, -9.831, 5.5], [-8.428, -8.426, 5.559], [-8.428, -5.616, 5.559], [-8.428, -2.807, 5.559], [-5.619, -8.426, 5.559], [-5.619, -5.616, 5.559], [-5.619, -2.807, 5.559], [-8.428, -11.235, 5.559], [-2.809, -8.426, 5.559], [-2.809, -5.616, 5.559], [-2.809, -2.807, 5.559], [-5.619, -11.235, 5.559], [-2.809, -11.235, 5.559], [-8.428, -8.426, 7.512], [-8.428, -5.617, 7.512], [-8.428, -2.808, 7.512], [-5.619, -8.426, 7.512], [-5.619, -5.617, 7.512], [-5.619, -2.808, 7.512], [-8.428, -11.236, 7.512], [-2.809, -8.426, 7.512], [-2.809, -5.617, 7.512], [-2.809, -2.808, 7.512], [-5.619, -11.236, 7.512], [-2.809, -11.236, 7.512], [-7.023, -7.022, 7.5], [-7.023, -4.212, 7.5], [-7.023, -1.403, 7.5], [-4.214, -7.022, 7.5], [-4.214, -4.212, 7.5], [-4.214, -1.403, 7.5], [-7.023, -9.831, 7.5], [-9.833, -7.022, 7.5], [-1.404, -4.212, 7.5], [-1.404, -1.403, 7.5], [-4.214, -9.831, 7.5], [-9.833, -9.831, 7.5], [-7.024, -7.024, 9.497], [-7.024, -4.214, 9.497], [-7.024, -1.405, 9.497], [-4.214, -7.024, 9.497], [-4.214, -4.214, 9.497], [-4.214, -1.405, 9.497], [-7.024, -9.833, 9.497], [-9.833, -7.024, 9.497], [-1.405, -4.214, 9.497], [-1.405, -1.405, 9.497], [-4.214, -9.833, 9.497], [-9.833, -9.833, 9.497], [-8.428, -8.428, 9.497], [-8.428, -5.619, 9.497], [-8.428, -2.81, 9.497], [-5.619, -8.428, 9.497], [-5.619, -5.619, 9.497], [-5.619, -2.81, 9.497], [-5.619, 0.0, 9.497], [-2.81, -8.428, 9.497], [-2.81, -5.619, 9.497], [-2.81, -2.81, 9.497], [-2.81, 0.0, 9.497], [0.0, 0.0, 9.497], [-8.429, -8.43, 11.487], [-8.428, -5.618, 11.481], [-8.427, -2.811, 11.478], [-5.618, -8.43, 11.488], [-5.619, -5.619, 11.478], [-5.619, -2.808, 11.479], [-5.618, 0.001, 11.488], [-2.81, -8.428, 11.492], [-2.808, -5.624, 11.477], [-2.81, -2.804, 11.475], [-2.81, 0.001, 11.491], [-0.0, 0.003, 11.485], [-7.024, -7.023, 11.49], [-7.024, -4.214, 11.488], [-7.024, -1.405, 11.49], [-4.215, -7.025, 11.493], [-4.213, -4.214, 11.482], [-4.215, -1.403, 11.492], [-7.023, -9.834, 11.498], [-9.832, -7.025, 11.493], [-1.405, -4.214, 11.485], [-1.404, -1.404, 11.491], [-4.214, -9.832, 11.498], [-9.833, -9.832, 11.497], [-7.022, -7.013, 13.476], [-7.021, -4.213, 13.498], [-7.028, -1.414, 13.478], [-4.22, -7.016, 13.5], [-4.206, -4.213, 13.458], [-4.216, -1.411, 13.505], [-7.025, -9.834, 13.505], [-9.828, -7.016, 13.503], [-1.414, -4.213, 13.469], [-1.398, -1.413, 13.489], [-4.214, -9.833, 13.509], [-9.832, -9.833, 13.504], [-8.428, -8.427, 13.444], [-8.428, -5.616, 13.433], [-8.427, -2.81, 13.431], [-5.619, -8.428, 13.444], [-5.619, -5.616, 13.428], [-5.618, -2.81, 13.429], [-5.619, -0.001, 13.447], [-2.809, -8.427, 13.456], [-2.809, -5.619, 13.425], [-2.809, -2.808, 13.421], [-2.81, -0.001, 13.453], [0.0, 0.0, 13.438], [-9.425, -11.724, 16.8], [-11.764, -15.492, 16.798], [-14.118, -19.246, 16.797], [-13.663, -11.732, 16.797], [-16.01, -15.483, 16.808], [-9.909, -19.23, 16.814], [-11.58, -13.002, 18.316], [-13.924, -16.758, 18.316], [-16.263, -20.502, 18.339], [-15.796, -13.004, 18.341], [-9.71, -16.757, 18.354], [-12.051, -20.498, 18.348], [-7.089, -10.551, 20.718], [-9.43, -14.297, 20.718], [-11.772, -18.043, 20.718], [-11.303, -10.551, 20.718], [-13.645, -14.297, 20.718], [-15.986, -18.043, 20.718], [-9.274, -11.8, 22.228], [-11.616, -15.546, 22.228], [-13.957, -19.292, 22.228], [-13.489, -11.8, 22.228], [-15.83, -15.546, 22.228], [-9.743, -19.292, 22.228], [-11.46, -13.048, 24.499], [-13.801, -16.794, 24.499], [-16.142, -20.54, 24.499], [-15.674, -13.048, 24.499], [-9.586, -16.794, 24.499], [-11.928, -20.54, 24.499], [-7.089, -10.551, 26.009], [-9.43, -14.297, 26.009], [-11.772, -18.043, 26.009], [-11.303, -10.551, 26.009], [-13.645, -14.297, 26.009], [-15.986, -18.043, 26.009]]}, "run_times": ["search of a film's placings with PET-MAD (156 atoms): 86 s on 16 vCPUs (AMD EPYC).", "r²SCAN+rVV10 relaxation of a slab, 5 runs (36 to 156 atoms): 26 to 212 s each on 16 vCPUs (AMD EPYC, Intel Xeon).", "r²SCAN+rVV10 relaxation of a joined cell (156 atoms): 298 s on 16 vCPUs (AMD EPYC).", "r²SCAN+rVV10 relaxation of a bare slab, 2 runs (120 atoms): 52 s each on 16 vCPUs (AMD EPYC).", "r²SCAN+rVV10 relaxation of a bare film in the DFT code, 2 runs (36 atoms): 36 to 51 s each on 16 vCPUs (AMD EPYC).", "r²SCAN+rVV10 single point of a crystal (2 atoms): 6 s on 16 vCPUs (Intel Xeon).", "HSE06 single point of a crystal (2 atoms): 11 s on 16 vCPUs (Intel Xeon).", "r²SCAN+rVV10 single point of a joined cell (156 atoms): 45 s on 16 vCPUs (AMD EPYC)."]}